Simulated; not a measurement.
{"formula": "SnC2O4", "space_group": "C2/c", "property": "band gap under pressure", "method": {"name": "r²SCAN+rVV10, from cells of slightly less and more volume with the shape and atoms relaxed, at 0 K", "program": "dft", "known_error": "In our tests of r²SCAN on nine mostly stiff crystals without moments, the gap's dE/d ln V was on average 1.0 eV from the measured one and its dE/dP 7 meV per GPa, though a soft crystal's error per GPa can be many times that."}, "notes": ["Its molecules, chains or layers are only weakly bound to one another, so the modulus, and any slope per GPa, is rough.", "The slopes leave out spin–orbit coupling, which can change them.", "The remaining notes are on the crystal's structure and ground state.", "The gap in r²SCAN+rVV10 is typically 20 to 30% too narrow, by our tests."], "values": {"gap_slope_with_pressure_meV_per_GPa": -68.7, "gap_slope_with_log_volume_eV": 1.31, "least_direct_gap_slope_with_log_volume_eV": 1.29, "hydrostatic_bulk_modulus_GPa": 19.1}, "structure": {"cell": {"a": 10.261, "b": 5.421, "c": 8.166, "beta": 124.76}, "sites": [["Sn", "4e", 0, 0.1245, 0.25], ["C", "8f", 0.1975, 0.2979, 0.0327], ["O", "8f", 0.066, 0.1904, 0.9596], ["O", "8f", 0.2482, 0.4735, 0.152]], "relaxed_in": "r²SCAN+rVV10", "starting_structure": "a calculated one from the Materials Project"}, "ground_state": {"method": "r²SCAN+rVV10", "program": "dft", "energy_above_hull_meV_per_atom": 170, "band_gap_eV": 2.83, "band_gap_with_spin_orbit_eV": 2.82, "magnetic_order": "none"}, "notes_on_the_results": {"notes": ["With 2% less and more volume (steps of 0.02 in ln V), and the shape and atoms relaxed, the pressure changes by +0.41 and −0.35 GPa, which is a bulk modulus of 19.1 GPa. Each 1% of volume changes a by 0.17%, b by 0.58% and c by 0.37%, and the angles too.", "The r²SCAN+rVV10 gap changes by −26 meV when squeezed and by +26 meV when stretched, so dE/d ln V is 1.31 eV and dE/dP is −68.7 meV per GPa.", "The least direct gap changes by −27 meV when squeezed and by +25 meV when stretched, so its dE/d ln V is 1.29 eV and its dE/dP is −67.7 meV per GPa."]}, "run_times": {"this_property": ["r²SCAN+rVV10 relaxation in a fixed cell, 9 runs (14 atoms, 240 k-points): from 6 s (3 steps) to 18 s (5 steps) on 16 vCPUs (AMD EPYC), summing to 1.9 min.", "r²SCAN+rVV10 single point with band energies, 3 runs (14 atoms, 60 k-points): from 4 s to 6 s (both of those: bands at 65 k-points) on 16 vCPUs (AMD EPYC), summing to 16 s.", "Together these used 35 vCPU-minutes."]}}